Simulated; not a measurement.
{"formula": "AgV2(PO4)3", "space_group": "R-3c", "property": "orbital make-up of the electronic states", "method": {"name": "r²SCAN+U (U = 1 eV on V), with Löwdin's projections of the states", "program": "our DFT code", "known_error": "In our tests on eleven compounds of Cr to Ni, VASP's U, which acts on other orbitals than our DFT code's, gave the d states 1 to 9 points more of the valence edge, in one made the lowest empty state another band's, and moved the d states' centre up by up to 0.4 eV and the anion's p down by up to 0.6 in the five where those were compared, while another choice of orbitals often changes a share by 10 to 60% of itself."}, "notes": ["Our DFT code projects the states on free atoms' orbitals, made orthogonal by Löwdin's method, and our own script averages over energy, so counts and shares are approximate.", "A shell's centre is the mean energy of the middle 80% of its filled states, over all its element's atoms, and its marks are the means around their 10% and 90% points. Its count includes its share of the bonds, so a formally empty shell has one too.", "What a shell has below the lowest energy that is counted, as in the 2s bands of N, O and F, is left out, so its count can be short.", "Energies are from the valence-band top, and states are counted down to −12 eV. A shell may have gaps between its marks, so its centre is a mean and needn't be a level. Weight in a distant band can pull a mark far out, and the centre too.", "The U lowers the filled states of the shell that it acts on and raises the empty ones, so these figures depend on its size.", "The shares of the highest filled and the lowest empty state are means over any states that are degenerate with them. Those within 0.3 eV can differ, since a flatter band nearby can outweigh that state.", "The rest of the states lies in shells that aren't named, such as most elements' outer s, or in no orbital, as between the atoms. Most metals' empty p shells aren't projected on, so their neighbours' counts and shares take in part of that weight.", "The remaining notes are on the crystal's structure and ground state.", "r²SCAN+U can choose the wrong magnetic order, or give one to a crystal that really has none.", "A U can give moments to a compound with one d electron that really has none, as it does the metal SrVO₃, and VO₂, whose ions really pair."], "caution": "The crystal's structure or ground state is in some doubt; see the notes after the results.", "values": {"filled_shells": {"Ag 4d": {"electrons_per_atom": 9.9, "centre_eV": -0.99, "lower_mark_eV": -2.7, "upper_mark_eV": -0.2}, "V 3d": {"electrons_per_atom": 2.9, "centre_eV": -3.72, "lower_mark_eV": -7.7, "upper_mark_eV": -0.2}, "P 3p": {"electrons_per_atom": 1.0, "centre_eV": -6.17, "lower_mark_eV": -7.4, "upper_mark_eV": -3.2}, "O 2p": {"electrons_per_atom": 5.0, "centre_eV": -3.97, "lower_mark_eV": -7.6, "upper_mark_eV": -1.4}}, "shares_within_0.3_eV_of_the_valence_band_top_percent": {"Ag 4d": 43, "O 2p": 29, "V 3d": 25, "P 3p": 1, "the rest": 3}, "shares_within_0.3_eV_of_the_conduction_band_bottom_percent": {"V 3d": 76, "O 2p": 19, "P 3p": 2, "Ag 4d": 1, "the rest": 3}, "shares_of_the_highest_filled_state_percent": {"Ag 4d": 59, "O 2p": 38, "V 3d": 1, "the rest": 2}, "shares_of_the_lowest_empty_state_percent": {"V 3d": 79, "O 2p": 15, "P 3p": 3, "the rest": 3}}, "structure": {"cell": {"a": 8.458, "c": 21.813}, "sites": [["Ag", "6b", 0, 0, 0], ["V", "12c", 0, 0, 0.146], ["P", "18e", 0.2863, 0, 0.25], ["O", "36f", 0.0281, 0.1914, 0.9099], ["O", "36f", 0.0287, 0.201, 0.1922]], "relaxed_in": "r²SCAN+U (U = 1 eV on V)", "starting_structure": "a guess, made by putting other elements into another crystal's structure, and relaxing or resizing it with learned potentials"}, "ground_state": {"method": "r²SCAN+U", "program": "our DFT code", "energy_above_hull_meV_per_atom": 0, "magnetic_order": "antiferromagnetic"}, "notes_on_the_results": {"notes": ["The remaining notes are on the crystal's structure and ground state.", "The electrons with a U may settle in several states, and this is the lowest that a search found in this cell."]}, "run_times": {"this_property": ["Our DFT code, r²SCAN+U single point with density of states (36 atoms, 4×4×4 k-mesh, 8×8×8 k-mesh for the density of states, spin-polarised): 1.9 min on 16 vCPUs (AMD EPYC)."]}}